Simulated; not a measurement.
{"formula": "CaRh3GaSi", "space_group": "P-6m2", "property": "plasma frequency and Fermi velocity", "method": {"name": "r²SCAN", "program": "The DFT code and BoltzTraP2 26.3.1", "known_error": "In our tests on 28 metals, its plasma frequencies missed the measured ones by 13% in the median and were mostly too high, most of all in the magnets Fe and FeSn, at 1.7 and 2.6 times the measured."}, "notes": ["BoltzTraP2 interpolated the bands from 390 irreducible k-points. The sums over the Fermi surface are at 300 K, without spin–orbit coupling. The plasma frequency is Drude's, unscreened. All electrons are taken to have one mean free path λ, which isn't calculated. Correlations that make electrons heavier are left out."], "structure": {"cell": {"a": 5.644, "c": 3.615}, "sites": [["Ca", "1a", 0, 0, 0], ["Rh", "3k", 0.5043, 0.4957, 0.5], ["Ga", "1c", "1/3", "2/3", 0], ["Si", "1e", "2/3", "1/3", 0]], "relaxed_in": "r²SCAN", "starting_structure": "a calculated one from the Open Quantum Materials Database"}, "values": {"plasma_frequency_eV": 5.48, "rms_fermi_velocity_1e5_m_per_s": 6.71, "resistivity_times_mean_free_path_1e-16_ohm_m2": 12.0, "lowest_plasma_frequency_eV": 2.89, "highest_plasma_frequency_eV": 8.56, "resistivity_times_mean_free_path_along_best_axis_1e-16_ohm_m2": 5.24, "resistivity_times_mean_free_path_along_worst_axis_1e-16_ohm_m2": 33.5}, "ground_state": {"method": "r²SCAN", "program": "dft", "energy_above_hull_meV_per_atom": 13, "magnetic_order": "none"}, "notes_on_the_results": {"notes": ["The plasma frequency is 2.89 eV in the ab plane and 8.56 along c, with a root mean square of 5.48. On their own k-mesh, these sums have 0.42 states per eV and atom at the Fermi level.", "The resistivity times λ is 33.5 × 10⁻¹⁶ Ω m² in the ab plane and 5.24 along c, with a harmonic mean of 12.0."]}, "run_times": {"this_property": ["r²SCAN single point with band energies, 4 runs (6 atoms, 539 k-points): from 14 s (bands at 70 k-points) to 35 s (bands at 320 k-points) on 4 vCPUs (AMD EPYC), summing to 94 s.", "r²SCAN single point with band energies (6 atoms, 539 k-points, bands at 390 k-points): 7 s on 16 vCPUs (AMD EPYC).", "BoltzTraP2, band interpolation and Boltzmann transport, 3 runs (6 atoms, 4 bands): from 6 s (70 irreducible k-points) to 9 s (390 irreducible k-points) on 4 vCPUs (AMD EPYC), summing to 23 s.", "Together these used 9.7 vCPU-minutes."]}}